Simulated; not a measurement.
{"formula": "Ta2Rh3Pt3", "space_group": "Pmmm", "property": "relaxed structure and formation energy", "method": {"name": "r²SCAN", "program": "dft", "known_error": "On alloys and other crystals with few anions or none in our tests, it missed measured formation enthalpies by 0.05 eV per atom and volumes by 1.5% on average. Its competing phases and elements may have used any of our builds. Put on one zero, their energies agreed within 0.13 meV per atom in nine of ten, but about one magnetic run in fifty ended in another state."}, "notes": ["A learned potential took the relaxation's first steps, and DFT finished it. No distortion of lower symmetry was looked for, except any that an order of spins or orbitals brings, so the crystal may be unstable against one.", "The values with spin–orbit coupling rest on a further run, with no atom moved. All the others leave it out.", "The hull is built from a list of measured and predicted phases of these elements, in the same method. Most of those were relaxed by a learned potential and then loosely by DFT, which in a few left the potential's cell as it was.", "In our tests the cohesive energies of 22 transition metals missed by 0.4 eV per atom on average, and a compound carries its elements' errors in proportion.", "The states at the Fermi level are averaged over about 0.1 eV.", "A label such as Rh1 counts that element's sites, in the structure's order.", "The formation energy is relative to bcc Ta, fcc Rh and fcc Pt.", "Our list of phases has no other structure of this formula, so none was compared."], "structure": {"cell": {"a": 3.915, "b": 3.961, "c": 7.727}, "sites": [["Ta", "2q", 0, 0, 0.2442], ["Rh", "1b", 0.5, 0, 0], ["Rh", "1d", 0.5, 0, 0.5], ["Rh", "1e", 0, 0.5, 0], ["Pt", "1g", 0, 0.5, 0.5], ["Pt", "2t", 0.5, 0.5, 0.2482]], "relaxed_in": "r²SCAN", "before_relaxation": {"source": "a calculated one from the Alexandria database", "space_group": "Pmmm", "cell": {"a": 3.944, "b": 3.997, "c": 7.786}, "sites": [["Ta", "2q", 0, 0, 0.2445], ["Rh", "1b", 0.5, 0, 0], ["Rh", "1d", 0.5, 0, 0.5], ["Rh", "1e", 0, 0.5, 0], ["Pt", "1g", 0, 0.5, 0.5], ["Pt", "2t", 0.5, 0.5, 0.2485]]}}, "values": {"formation_energy_eV_per_atom": -0.731, "energy_above_hull_meV_per_atom": 5, "cohesive_energy_eV_per_atom": 6.89, "band_gap_eV": 0.0, "states_at_fermi_level_per_eV_per_atom": 0.48, "unenhanced_sommerfeld_coefficient_mJ_per_K2_per_mol_of_atoms": 1.13, "density_g_per_cm3": 17.4, "volume_Å3_per_atom": 14.98, "magnetic_order": "none", "formation_energy_with_spin_orbit_eV_per_atom": -0.729, "band_gap_with_spin_orbit_eV": 0.0, "states_at_fermi_level_with_spin_orbit_per_eV_per_atom": 0.5, "dimensions_of_bonding": 3, "is_polar": false, "nearest_neighbours_Å": {"Ta–Rh": 2.72, "Rh–Pt": 2.74, "Pt–Pt": 2.76}, "neighbours": {"Ta": "6 Rh (2 at 2.72, 2 at 2.74 and 2 at 2.78 Å) and 6 Pt (4 at 2.78 and 2 at 2.80 Å) [cuboctahedron]", "Rh1": "4 Ta at 2.72 Å, 4 Pt at 2.76 Å and 4 Rh at 2.78 Å [cuboctahedron]", "Rh2": "8 Pt at 2.78 Å and 4 Ta at 2.78 Å [cuboctahedron]", "Rh3": "4 Ta at 2.74 Å, 4 Pt at 2.74 Å and 4 Rh at 2.78 Å [cuboctahedron]", "Pt1": "4 Pt at 2.76 Å, 4 Rh at 2.78 Å and 4 Ta at 2.80 Å [cuboctahedron]", "Pt2": "6 Rh (2 at 2.74, 2 at 2.76 and 2 at 2.78 Å), 2 Pt at 2.76 Å and 4 Ta at 2.78 Å [cuboctahedron]"}, "shortest_distances_of_other_pairs_Å": {"Ta–Ta": 3.77}, "lowest_mixture_of_other_formulas": [{"formula": "TaRhPt2", "space_group": "Cmcm", "share_of_atoms": 0.5, "formation_energy_eV_per_atom": -0.75, "structure_is_from": "our own calculations"}, {"formula": "TaRh2Pt", "space_group": "P4/mmm", "share_of_atoms": 0.5, "formation_energy_eV_per_atom": -0.722, "structure_is_from": "OQMD"}], "energy_above_that_mixture_meV_per_atom": 5}, "notes_on_the_results": {"notes": ["No lower state came from starting with parallel or opposed spins."]}, "run_times": {"relaxation_and_ground_state": ["The learned potential PET-MAD, first guess at the structure, which DFT may not use (8 atoms): 14 s on 4 vCPUs (AMD EPYC).", "r²SCAN single point, 11 runs (8 atoms): from 10 s (294 k-points, light settings) to 23 s (800 k-points) on 4 vCPUs (AMD EPYC), summing to 3.1 min.", "r²SCAN single point, 2 runs (16 atoms, spin-polarised, light settings): 18 s (160 k-points) and 19 s (150 k-points) on 16 vCPUs (AMD EPYC).", "r²SCAN relaxation, 2 runs (8 atoms): 9 s (320 k-points, 4 steps) and 9 s (800 k-points, 3 steps) on 16 vCPUs (AMD EPYC).", "r²SCAN single point with band energies (8 atoms, 392 k-points, bands at 330 k-points): 10 s on 16 vCPUs (AMD EPYC).", "r²SCAN single point with density of states (8 atoms, 144 k-points, 1,152-point k-mesh for the density of states): 34 s on 4 vCPUs (AMD EPYC).", "r²SCAN+SOC single point with density of states (8 atoms, 144 k-points, 1,152-point k-mesh for the density of states): 27 s on 16 vCPUs (AMD EPYC).", "Together these used 40 vCPU-minutes."]}}